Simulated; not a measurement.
{"formula": "Y5RhSe4", "space_group": "I4/mmm", "property": "optical response and colour of a metal", "method": {"name": "r²SCAN", "program": "dft", "known_error": "In our tests on 21 metals, its reflectance near 633 nm missed the measured one by 4 percentage points in the median, but by 19 to 28 in copper, TiN and AuAl₂, and in an earlier test by 38 in VN."}, "notes": ["The spectrum is that of independent particles, without local fields or spin–orbit coupling. The free electrons' damping isn't calculated, but taken as 0.1 eV. The transitions between bands are smeared by 0.1 eV, and their lifetimes, which would smooth peaks and dips, are left out.", "A reflectance is a flat surface's at normal incidence, and the colour is that of its mirror reflection in daylight. They and ε are means over polarisations. The film is free-standing and has that mean ε, and the sunlight is AM1.5G. The sphere is far smaller than the wavelength, and a value for a range is a mean over photon energy. The dip is the lowest clear local minimum from 390 to 750 nm, and its place is only rough.", "The lowest plasmon is taken as the first energy at which ε₁ rises through zero with an ε₂ under 2, or under 5 if that zero is sharp. The strongest peak of energy loss can lie far higher. Over 8 eV ε₁ often grazes zero, so the plasmon can be many eV wide, and another zero could have counted. Its energy hasn't been tested against measurement."], "values": {"unscreened_plasma_energy_of_free_electrons_eV": 3.35, "least_unscreened_plasma_energy_over_polarisations_eV": 1.52, "polarisation_of_plasmon_and_onset": "across c", "lowest_plasmon_eV": 15.8, "interband_onset_eV": null, "reflectance_percent": {"450 nm": 32, "550 nm": 20, "633 nm": 33, "650 nm": 35}, "permittivity_at_633_nm": {"ε1": 0.26, "ε2": 5.3}, "dip_in_reflectance": {"wavelength_nm": 530, "reflectance_percent": 19}, "interband_ε2": {"0.5 eV": 44, "0.75 eV": 34, "1 eV": 18, "1.25 eV": 8.5, "1.5 eV": 4.9, "2 eV": 4.7, "3 eV": 8.1, "5 eV": 7.5}, "colour_CIELAB": {"L*": 55, "a*": 19, "b*": -11, "C*": 22}, "sunlight_absorbed_by_an_opaque_piece_percent": 53, "daylight_through_a_10_nm_film_percent": 65, "width_of_hyperbolic_range_eV": 0.0, "absorption_of_a_small_sphere_in_water_um2_per_um3": {"400 to 700 nm": 20, "700 to 1350 nm": 15}, "mean_interband_ε2_from_800_to_2500_nm": 20}, "structure": {"cell": {"a": 4.06, "c": 29.065}, "sites": [["Y", "2a", 0, 0, 0], ["Y", "4e", 0, 0, 0.2062], ["Y", "4e", 0, 0, 0.4088], ["Rh", "2b", 0, 0, 0.5], ["Se", "4e", 0, 0, 0.1044], ["Se", "4e", 0, 0, 0.3058]], "relaxed_in": "r²SCAN", "starting_structure": "a calculated one from the Alexandria database"}, "ground_state": {"method": "r²SCAN", "program": "dft", "energy_above_hull_meV_per_atom": 49, "magnetic_order": "none"}, "notes_on_the_results": {"notes": ["The free electrons' plasma energy is 3.35 eV (4.0 across c and 1.5 along c). The plasmon is given for light polarised across c, where the crystal conducts best. That polarisation's ε₁ first rises through zero at 2.11 eV, but with an ε₂ of 3.5 that is too damped to count as a plasmon. With such a loss a zero counts only if its width is under a fifth of its energy, and this one's width is 0.78 eV. The lowest zero that is sharp, or has little loss, is the plasmon at 15.80 eV.", "Up to 8 eV, the mean ε₂ of the transitions between bands has local peaks of 9.5 at 2.9 eV and 8.7 at 4.7 eV. For light polarised across c, the ε₂ of the transitions between bands is already over 1 at 0.3 eV, the lowest energy that is looked at, so no onset is given. A clear window, in which it stays under 1 just above the plasmon, is looked for only where the plasmon lies under 5 eV.", "At 633 nm, by axis, ε is −0.99 + 4.5i across c and 2.8 + 6.8i along c. Depending on the polarisation, it reflects 35% across c and 30% along c, a contrast of 5 points.", "Between 0.5 and 5 eV, a small sphere of it in water absorbs with its most prominent peak at 1.62 eV, where its cross-section for each volume is 33 μm² per μm³ and ε is −3.7 + 4.1i for the polarisation that absorbs most. By 5 eV that cross-section has risen further, to 41. The sphere's plasmon needs ε₁ near −3.5 and a small ε₂.", "From 1.49 eV to 2.11 eV, ε₁ is negative for one polarisation and positive for another, and that is the widest of several such stretches. But to count as hyperbolic it has to be larger in size than ε₂ in both, and no such range is 0.05 eV wide. Within that stretch it comes nearest at 1.70 eV, where ε is −2.5 + 4.4i across c and 4.1 + 7.4i along c."]}, "run_times": {"this_property": ["r²SCAN single point with independent-particle optics (10 atoms, 256 k-points, 128-point k-mesh for the optics, 167 bands, k·p interpolation between the k-points): 1.8 min on 4 vCPUs (AMD EPYC)."]}}